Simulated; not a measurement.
{"formula": "RbMnScS3", "space_group": "Cmcm", "property": "magnetic ground state among collinear orders", "method": {"name": "r²SCAN", "program": "dft", "known_error": "On insulators without a U in our tests, it told rightly whether a magnet has a net moment or is an antiferromagnet in 124 of 135, missed measured ordered moments by 0.4 μB on average, and gave an order to 9 of 22 that really have none. Its competing phases and elements may have used any of our builds. Put on one zero, their energies agreed within 0.13 meV per atom in nine of ten, but about one magnetic run in fifty ended in another state."}, "notes": ["The moments are spins alone, and a site's is that within a sphere whose radius is about 0.4 of its atom's shortest bond.", "A label such as S2 counts that element's sites, in the structure's order."], "caution": "Some of these results are doubtful; see the notes after them.", "structure": {"cell": {"a": 3.856, "b": 14.791, "c": 10.185}, "sites": [["Rb", "4c", 0, 0.2603, 0.25], ["Mn", "4c", 0, 0.5387, 0.25], ["Sc", "4a", 0, 0, 0], ["S", "4c", 0, 0.9456, 0.25], ["S", "8f", 0, 0.385, 0.5503]], "relaxed_in": "r²SCAN", "starting_structure": "a calculated one from the Alexandria database"}, "values": {"magnetic_order": "antiferromagnetic", "kind_of_order_is_decided_in_this_method": true, "net_moment_μB_per_formula_unit": 0.0, "site_moments_μB": {"Mn": [3.91, -3.91], "S2": [0.04, -0.04]}, "list_of_orders": [{"order": "the ground state's order (spins opposed in all of the Mn–Mn pairs at 3.89 Å, none at 5.24 Å and half at 7.64 Å)", "energy_meV_per_magnetic_atom": -113}, {"order": "spins opposed in all of the Mn–Mn pairs at 3.89 Å, half at 5.24 Å and half at 7.64 Å", "energy_meV_per_magnetic_atom": -99}, {"order": "spins opposed in all of the Mn–Mn pairs at 3.89 Å, all at 5.24 Å and half at 7.64 Å", "energy_meV_per_magnetic_atom": -86}, {"order": "spins opposed in none of the Mn–Mn pairs at 3.89 Å, all at 5.24 Å and none at 7.64 Å", "energy_meV_per_magnetic_atom": -63}, {"order": "parallel spins", "energy_meV_per_magnetic_atom": 0}]}, "ground_state": {"method": "r²SCAN", "program": "dft", "energy_above_hull_meV_per_atom": 17}, "notes_on_the_results": {"notes": ["By their coarse meshes of k-points, the list's energies can be several meV off.", "Spins are opposed in all of the Mn–Mn pairs at 3.86 Å and in none at 5.22 Å. The spins form alternating (110) layers, 3.7 Å apart.", "This is the lowest state found from nine collinear starts. The list's distances and energies, per Mn, are from rougher runs with fewer k-points, on the structure relaxed from parallel spins. With the two compared states relaxed and with the full k-points, this state lies 121 meV per Mn below parallel spins. The list leaves out further states, from −63 up.", "Without a U, the gap in r²SCAN of a compound with moments on an open d shell can be several times too narrow."]}}